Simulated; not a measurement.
{"material": "amorphous La₀.₇Sr₀.₃O₁.₃₅ on GaN", "family": "amorphous insulators on GaN and silicon carbide", "design": {"channel": "GaN", "host": "La", "guest": "Sr", "share": 0.3, "nitrogen": 0}, "what": "one cell of amorphous La₀.₇Sr₀.₃O₁.₃₅", "formula": "La28Sr12O54", "method": "Quenched from the melt with the learned potential PET-MAD, which also gave the vibrations, and relaxed with its cell in r²SCAN (our DFT code). The gap with vibrations is from one snapshot, so its difference from the gap at rest is noisy. A gap is at Γ. It passes over one filled level for every 20 anions, and up to as many empty ones that are spread over fewer than ten atoms. The optical permittivity is from r²SCAN in VASP.", "check_against_measurements": {"summary": "Barriers for holes were compared with 18 photoemission values from three groups, mostly of simple oxides on GaN. A change of insulator within one group's values was 0.63 eV off, against 1.03 eV for predicting no change, but among the metal oxides alone it was hardly better than predicting no change. Barriers for electrons failed the same check (1.6 eV off, no better than no change), and oxynitrides, the interface's own dipole and the other properties are unchecked.", "properties": {"barrier for holes": {"bar": "missed, with an error in a change of 0.63 eV, where 0.5 was allowed and predicting no change gives 1.03", "least_change_taken_as_resolved": "0.65 eV"}}, "failed": {"barrier for electrons": "an error in a change of 1.63 eV, against a bar of 0.50 and 1.60 for predicting no change"}}, "known_limit": "Against 12 measured cases on GaN and SiC, ten of this method's conduction edges were within about 0.8 eV, as often high as low. MgO's was about 3 eV too low, and that of an oxide of Al and Ti 1.5 eV too high. So a change in the barrier for electrons between insulators was no better than predicting none.", "caveats": ["By our own rule, a cell is partly crystallised if its cations' strongest Bragg peak is over half a perfect crystal's. Glassy ones have 0.15 to 0.4 of it, and some lie between.", "The hybrid's gaps of these glasses can miss those of real films by about 2 eV either way. Silica's is 9.9 eV against a measured 8.9 (Afanas'ev and Stesmans, 2000), and MgO's barriers on GaN are 2.3 eV for holes and 0.1 for electrons, against a measured 1.2 and 2.8 (Supardan and colleagues, 2019)."], "quench_ps": 13.8, "partly_crystallised": false, "density_g_cm3": 5.435, "optical_permittivity_zz": 3.89, "gap_ev": {"r2scan": 3.515, "hse06": 4.477, "dielectric_dependent_pbe0": 5.269, "dielectric_dependent_pbe0_with_vibrations": 5.122}, "cations": {"La": {"anions_around": 5.643, "median_bond_angstrom": 2.409}, "Sr": {"anions_around": 5.833, "median_bond_angstrom": 2.558}}, "largest_force_left_ev_angstrom": 0.038, "structure_from_learned_potential": {"lattice_angstrom": [[12.048, 0.0, 0.0], [0.0, 12.048, 0.0], [0.0, 0.0, 12.048]], "sites_fractional": [["O", 0.5797, 0.4422, 0.6889], ["Sr", 0.2683, 0.4554, 0.8776], ["Sr", 0.9752, 0.4503, 0.9486], ["La", 0.9772, 0.2041, 0.8377], ["O", 0.0513, 0.3468, 0.545], ["La", 0.4965, 0.3822, 0.1657], ["La", 0.5687, 0.8434, 0.4516], ["La", 0.8383, 0.8725, 0.2947], ["O", 0.3536, 0.3622, 0.5955], ["Sr", 0.7628, 0.5387, 0.1315], ["O", 0.172, 0.6606, 0.2594], ["O", 0.1509, 0.5695, 0.9962], ["Sr", 0.3197, 0.7152, 0.9495], ["La", 0.2027, 0.2479, 0.6494], ["La", 0.3514, 0.2897, 0.3909], ["O", 0.8463, 0.6811, 0.2674], ["O", 0.3945, 0.2245, 0.2149], ["O", 0.8568, 0.8573, 0.7194], ["O", 0.1183, 0.3477, 0.8047], ["La", 0.7369, 0.0337, 0.7124], ["La", 0.1099, 0.063, 0.3584], ["O", 0.9109, 0.6413, 0.9783], ["O", 0.9065, 0.1182, 0.652], ["Sr", 0.3839, 0.6364, 0.3419], ["O", 0.7064, 0.6559, 0.7594], ["O", 0.8401, 0.343, 0.8248], ["O", 0.1213, 0.8174, 0.0281], ["La", 0.2447, 0.1926, 0.094], ["O", 0.3645, 0.8465, 0.3977], ["O", 0.6183, 0.1713, 0.1722], ["La", 0.0067, 0.6967, 0.14], ["O", 0.5802, 0.5788, 0.2452], ["O", 0.323, 0.3811, 0.0538], ["O", 0.7645, 0.8408, 0.4728], ["O", 0.3997, 0.7488, 0.1292], ["La", 0.2322, 0.001, 0.8524], ["Sr", 0.5303, 0.2533, 0.652], ["O", 0.9501, 0.5872, 0.7356], ["O", 0.6576, 0.6702, 0.006], ["O", 0.621, 0.155, 0.8095], ["O", 0.6367, 0.9017, 0.8465], ["La", 0.7754, 0.7763, 0.8999], ["Sr", 0.64, 0.5034, 0.4254], ["O", 0.1185, 0.0979, 0.7324], ["O", 0.1551, 0.9387, 0.5175], ["La", 0.5795, 0.7485, 0.1551], ["La", 0.0645, 0.6952, 0.8521], ["Sr", 0.2418, 0.854, 0.1879], ["O", 0.9226, 0.1339, 0.3595], ["O", 0.0443, 0.8789, 0.2948], ["Sr", 0.5274, 0.7716, 0.7369], ["La", 0.8863, 0.2518, 0.5137], ["La", 0.6579, 0.1965, 0.3619], ["O", 0.2455, 0.0459, 0.2292], ["La", 0.1908, 0.4767, 0.1738], ["O", 0.7017, 0.1952, 0.5547], ["La", 0.0942, 0.5249, 0.6177], ["La", 0.3557, 0.0049, 0.534], ["O", 0.5221, 0.6562, 0.5149], ["O", 0.3602, 0.1103, 0.7193], ["La", 0.9418, 0.2854, 0.2136], ["O", 0.6403, 0.405, 0.0383], ["La", 0.7717, 0.4711, 0.71], ["La", 0.8332, 0.7128, 0.5984], ["Sr", 0.5871, 0.5235, 0.887], ["La", 0.4688, 0.0512, 0.2086], ["La", 0.0147, 0.9596, 0.6524], ["La", 0.4031, 0.5454, 0.6322], ["O", 0.9779, 0.4821, 0.1737], ["O", 0.3438, 0.4539, 0.2847], ["O", 0.8597, 0.0521, 0.8817], ["O", 0.135, 0.2822, 0.2341], ["La", 0.1593, 0.761, 0.435], ["O", 0.9163, 0.2659, 0.0319], ["O", 0.8103, 0.5168, 0.5323], ["La", 0.4905, 0.027, 0.8616], ["O", 0.2392, 0.1553, 0.4797], ["O", 0.8634, 0.8567, 0.0976], ["O", 0.079, 0.8867, 0.817], ["O", 0.5355, 0.934, 0.6131], ["La", 0.9835, 0.9639, 0.9992], ["O", 0.4761, 0.1023, 0.4075], ["O", 0.1135, 0.1028, 0.9738], ["O", 0.2544, 0.6044, 0.5108], ["O", 0.6254, 0.9041, 0.2697], ["Sr", 0.9314, 0.5329, 0.3741], ["O", 0.373, 0.8664, 0.8329], ["O", 0.3797, 0.0577, 0.0191], ["Sr", 0.7204, 0.2294, 0.979], ["O", 0.0075, 0.674, 0.5112], ["O", 0.4224, 0.5969, 0.8226], ["O", 0.5414, 0.3407, 0.3732], ["O", 0.8051, 0.3565, 0.3413], ["O", 0.198, 0.6033, 0.7545]]}, "structure_after_r2scan": {"lattice_angstrom": [[12.017, -0.059, 0.018], [-0.059, 12.041, 0.913], [0.018, 0.913, 12.328]], "sites_fractional": [["O", 0.5827, 0.4597, 0.6912], ["Sr", 0.2707, 0.4553, 0.8608], ["Sr", 0.9724, 0.4718, 0.9206], ["La", 0.994, 0.2278, 0.837], ["O", 0.0638, 0.3922, 0.5229], ["La", 0.503, 0.3533, 0.1747], ["La", 0.5399, 0.8114, 0.4357], ["La", 0.7915, 0.841, 0.2542], ["O", 0.3444, 0.397, 0.693], ["Sr", 0.7539, 0.5331, 0.1288], ["O", 0.1247, 0.7135, 0.2668], ["O", 0.1337, 0.58, 0.9837], ["Sr", 0.2991, 0.6984, 0.9305], ["La", 0.2069, 0.2971, 0.631], ["La", 0.3185, 0.2417, 0.3773], ["O", 0.8464, 0.6605, 0.2462], ["O", 0.3778, 0.1815, 0.2265], ["O", 0.9189, 0.8743, 0.715], ["O", 0.107, 0.3867, 0.7773], ["La", 0.7504, 0.09, 0.7536], ["La", 0.0635, 0.0441, 0.3321], ["O", 0.887, 0.624, 0.9831], ["O", 0.9219, 0.1619, 0.6811], ["Sr", 0.3726, 0.5922, 0.3388], ["O", 0.7084, 0.6856, 0.7398], ["O", 0.8331, 0.3603, 0.8254], ["O", 0.1302, 0.8412, 0.975], ["La", 0.237, 0.176, 0.0957], ["O", 0.3713, 0.8117, 0.3169], ["O", 0.6125, 0.1646, 0.2025], ["La", 0.0066, 0.6872, 0.1096], ["O", 0.5707, 0.5377, 0.225], ["O", 0.3127, 0.368, 0.0489], ["O", 0.7395, 0.8258, 0.4437], ["O", 0.3356, 0.6399, 0.1279], ["La", 0.2296, 0.0004, 0.866], ["Sr", 0.5148, 0.2723, 0.6739], ["O", 0.9459, 0.6154, 0.7302], ["O", 0.6458, 0.6717, 0.9913], ["O", 0.6109, 0.1727, 0.843], ["O", 0.6607, 0.9242, 0.8385], ["La", 0.7872, 0.7771, 0.8993], ["Sr", 0.6475, 0.4768, 0.4092], ["O", 0.1468, 0.1304, 0.7288], ["O", 0.1822, 0.9725, 0.4825], ["La", 0.5229, 0.7139, 0.12], ["La", 0.0685, 0.7456, 0.8105], ["Sr", 0.2625, 0.8456, 0.1416], ["O", 0.9742, 0.1386, 0.4571], ["O", 0.907, 0.0046, 0.2302], ["Sr", 0.5294, 0.7912, 0.7807], ["La", 0.8874, 0.2912, 0.5217], ["La", 0.6494, 0.1708, 0.3973], ["O", 0.1475, 0.9996, 0.1783], ["La", 0.2101, 0.4814, 0.1483], ["O", 0.6942, 0.2072, 0.5805], ["La", 0.0913, 0.551, 0.6267], ["La", 0.3524, 0.9852, 0.5912], ["O", 0.5193, 0.6165, 0.4672], ["O", 0.4086, 0.0074, 0.7708], ["La", 0.9511, 0.2999, 0.228], ["O", 0.6385, 0.3973, 0.0458], ["La", 0.7685, 0.495, 0.6947], ["La", 0.8472, 0.7582, 0.5956], ["Sr", 0.5953, 0.5204, 0.8835], ["La", 0.4828, 0.0241, 0.2248], ["La", 0.0408, 0.0213, 0.6257], ["La", 0.4182, 0.5825, 0.6355], ["O", 0.0109, 0.4807, 0.2043], ["O", 0.3199, 0.4159, 0.2959], ["O", 0.859, 0.0941, 0.9171], ["O", 0.136, 0.2249, 0.255], ["La", 0.1929, 0.7789, 0.4228], ["O", 0.9329, 0.2943, 0.0508], ["O", 0.8259, 0.4926, 0.5206], ["La", 0.5143, 0.0127, 0.9254], ["O", 0.3483, 0.1863, 0.5646], ["O", 0.8778, 0.8377, 0.0617], ["O", 0.1777, 0.8975, 0.7302], ["O", 0.4432, 0.8081, 0.6005], ["La", 0.9799, 0.0002, 0.055], ["O", 0.5002, 0.02, 0.4198], ["O", 0.1205, 0.1215, 0.9559], ["O", 0.256, 0.6118, 0.5074], ["O", 0.6029, 0.8596, 0.2133], ["Sr", 0.9728, 0.5672, 0.3772], ["O", 0.4358, 0.8294, 0.9707], ["O", 0.367, 0.0404, 0.0495], ["Sr", 0.7393, 0.2411, 0.993], ["O", 0.0157, 0.715, 0.5051], ["O", 0.429, 0.6062, 0.8269], ["O", 0.5262, 0.3065, 0.3756], ["O", 0.7947, 0.3245, 0.3446], ["O", 0.1957, 0.6339, 0.7501]]}, "run_times": ["r²SCAN and HSE06 on the channel's crystal in our DFT code (4 atoms): 11 s on 16 vCPUs (Intel Xeon).", "melt, quench and vibrations of the glass with PET-MAD, 6 runs (94 atoms): 1,243 to 1,308 s each on 4 vCPUs (AMD EPYC).", "r²SCAN relaxation of the glass in our DFT code, 6 runs (94 atoms): 327 to 1,416 s each on 16 vCPUs (Intel Xeon).", "levels of the glass in our DFT code, once with HSE06 and twice with dielectric-dependent PBE0, 6 runs (94 atoms): 475 to 871 s each on 16 vCPUs (Intel Xeon).", "melt and quench of the insulator on the channel with PET-MAD, 10 runs (271 atoms): 1,088 to 3,367 s each on 16 vCPUs (AMD EPYC).", "r²SCAN relaxation of the stack in our DFT code, 10 runs (361 atoms): 724 to 1,873 s each on 16 vCPUs (Intel Xeon)."]}